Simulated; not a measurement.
{"material": "amorphous Ga₀.₆Hf₀.₄O₁.₂₄N₀.₃₁ on GaN", "family": "amorphous insulators on GaN and silicon carbide", "design": {"channel": "GaN", "host": "Ga", "guest": "Hf", "share": 0.4, "nitrogen": 0.2}, "what": "one periodic stack of amorphous Ga₀.₆Hf₀.₄O₁.₂₄N₀.₃₁ and GaN(0001), with two interfaces", "formula": "Ga148Hf19H18N136O65", "method": "Quenched from the melt with the learned potential PET-MAD, and partly relaxed in r²SCAN with the channel's inner planes held. The barriers use this stack's line-up, HSE06 edges for the channel, and dielectric-dependent PBE0 edges for the vibrating glass. The channel is two mirrored halves, whose backs are capped with hydrogen and face each other across a gap.", "check_against_measurements": {"summary": "Barriers for holes were compared with 18 photoemission values from three groups, mostly of simple oxides on GaN. A change of insulator within one group's values was 0.63 eV off, against 1.03 eV for predicting no change, but among the metal oxides alone it was hardly better than predicting no change. Barriers for electrons failed the same check (1.6 eV off, no better than no change), and oxynitrides, the interface's own dipole and the other properties are unchecked.", "properties": {"barrier for holes": {"bar": "missed, with an error in a change of 0.63 eV, where 0.5 was allowed and predicting no change gives 1.03", "least_change_taken_as_resolved": "0.65 eV"}}, "failed": {"barrier for electrons": "an error in a change of 1.63 eV, against a bar of 0.50 and 1.60 for predicting no change"}}, "known_limit": "Against 12 measured cases on GaN and SiC, ten of this method's conduction edges were within about 0.8 eV, as often high as low. MgO's was about 3 eV too low, and that of an oxide of Al and Ti 1.5 eV too high. So a change in the barrier for electrons between insulators was no better than predicting none.", "caveats": ["By our own rule, a cell is partly crystallised if its cations' strongest Bragg peak is over half a perfect crystal's. Glassy ones have 0.15 to 0.4 of it, and some lie between.", "The hybrid's gaps of these glasses can miss those of real films by about 2 eV either way. Silica's is 9.9 eV against a measured 8.9 (Afanas'ev and Stesmans, 2000), and MgO's barriers on GaN are 2.3 eV for holes and 0.1 for electrons, against a measured 1.2 and 2.8 (Supardan and colleagues, 2019)."], "against_photoemission": "This very pair wasn't compared. In the check's Ga₂O₃ on GaN, the insulator's conduction edge over the channel's valence edge is 0.38 eV below one group's measured value, and the barrier for holes is within 0.1 eV of one group's measured value. Nitrogen moves the valence edge, and this design may miss by another amount.", "quench_ps": 13.8, "partly_crystallised": false, "strongest_bragg_peak_of_the_cations": 0.221, "barriers_ev": {"electrons": 1.053, "holes": 0.426}, "r2scan_gap_at_one_k_point_ev": 1.519, "largest_force_left_ev_angstrom": 0.052, "structure_from_learned_potential": {"lattice_angstrom": [[9.567, 5.524, 0.0], [-9.567, 5.524, 0.0], [0.0, 0.0, 46.167]], "sites_fractional": [["Ga", 0.0058, 0.5023, 0.6064], ["Ga", 0.1725, 0.8317, 0.6052], ["Ga", 0.011, 0.9979, 0.6063], ["Ga", 0.1629, 0.3267, 0.6104], ["Ga", 0.3345, 0.6616, 0.6077], ["Ga", 0.3395, 0.1684, 0.6059], ["Ga", 0.4991, 0.496, 0.609], ["Ga", 0.6657, 0.8289, 0.6079], ["Ga", 0.5049, 0.0012, 0.6071], ["Ga", 0.6735, 0.333, 0.6059], ["Ga", 0.8313, 0.6698, 0.6056], ["Ga", 0.834, 0.1627, 0.6061], ["N", 0.1727, 0.6658, 0.5928], ["N", 0.3385, 0.001, 0.593], ["N", 0.1719, 0.1684, 0.5932], ["N", 0.3312, 0.4939, 0.595], ["N", 0.4995, 0.8307, 0.5941], ["N", 0.5066, 0.3351, 0.5938], ["N", 0.6617, 0.6622, 0.5932], ["N", 0.8379, 0.994, 0.5945], ["N", 0.6697, 0.1657, 0.5925], ["N", 0.838, 0.5036, 0.5935], ["N", 0.0037, 0.8301, 0.593], ["N", 0.001, 0.3325, 0.5941], ["Ga", 0.1678, 0.6663, 0.5508], ["Ga", 0.3345, 0.0005, 0.551], ["Ga", 0.1675, 0.1678, 0.5513], ["Ga", 0.3328, 0.4989, 0.5522], ["Ga", 0.4996, 0.8327, 0.5517], ["Ga", 0.501, 0.3344, 0.5514], ["Ga", 0.6651, 0.6658, 0.5513], ["Ga", 0.8336, 0.9986, 0.5516], ["Ga", 0.6667, 0.1663, 0.5508], ["Ga", 0.8341, 0.5004, 0.5512], ["Ga", 0.0003, 0.833, 0.5508], ["Ga", 0.0008, 0.3332, 0.5516], ["N", 0.0, 0.5, 0.5376], ["N", 0.1667, 0.8333, 0.5376], ["N", 0.0, 0.0, 0.5376], ["N", 0.1667, 0.3333, 0.5376], ["N", 0.3333, 0.6667, 0.5376], ["N", 0.3333, 0.1667, 0.5376], ["N", 0.5, 0.5, 0.5376], ["N", 0.6667, 0.8333, 0.5376], ["N", 0.5, 0.0, 0.5376], ["N", 0.6667, 0.3333, 0.5376], ["N", 0.8333, 0.6667, 0.5376], ["N", 0.8333, 0.1667, 0.5376], ["Ga", 0.0, 0.5, 0.4952], ["Ga", 0.1667, 0.8333, 0.4952], ["Ga", 0.0, 0.0, 0.4952], ["Ga", 0.1667, 0.3333, 0.4952], ["Ga", 0.3333, 0.6667, 0.4952], ["Ga", 0.3333, 0.1667, 0.4952], ["Ga", 0.5, 0.5, 0.4952], ["Ga", 0.6667, 0.8333, 0.4952], ["Ga", 0.5, 0.0, 0.4952], ["Ga", 0.6667, 0.3333, 0.4952], ["Ga", 0.8333, 0.6667, 0.4952], ["Ga", 0.8333, 0.1667, 0.4952], ["N", 0.1667, 0.6667, 0.4814], ["N", 0.3333, 1.0, 0.4814], ["N", 0.1667, 0.1667, 0.4814], ["N", 0.3333, 0.5, 0.4814], ["N", 0.5, 0.8333, 0.4814], ["N", 0.5, 0.3333, 0.4814], ["N", 0.6667, 0.6667, 0.4814], ["N", 0.8333, 1.0, 0.4814], ["N", 0.6667, 0.1667, 0.4814], ["N", 0.8333, 0.5, 0.4814], ["N", 0.0, 0.8333, 0.4814], ["N", 1.0, 0.3333, 0.4814], ["Ga", 0.1667, 0.6667, 0.439], ["Ga", 0.3333, 1.0, 0.439], ["Ga", 0.1667, 0.1667, 0.439], ["Ga", 0.3333, 0.5, 0.439], ["Ga", 0.5, 0.8333, 0.439], ["Ga", 0.5, 0.3333, 0.439], ["Ga", 0.6667, 0.6667, 0.439], ["Ga", 0.8333, 1.0, 0.439], ["Ga", 0.6667, 0.1667, 0.439], ["Ga", 0.8333, 0.5, 0.439], ["Ga", 0.0, 0.8333, 0.439], ["Ga", 1.0, 0.3333, 0.439], ["N", 0.0, 0.5, 0.4251], ["N", 0.1667, 0.8333, 0.4251], ["N", 0.0, 0.0, 0.4251], ["N", 0.1667, 0.3333, 0.4251], ["N", 0.3333, 0.6667, 0.4251], ["N", 0.3333, 0.1667, 0.4251], ["N", 0.5, 0.5, 0.4251], ["N", 0.6667, 0.8333, 0.4251], ["N", 0.5, 0.0, 0.4251], ["N", 0.6667, 0.3333, 0.4251], ["N", 0.8333, 0.6667, 0.4251], ["N", 0.8333, 0.1667, 0.4251], ["Ga", 0.0, 0.5, 0.3827], ["Ga", 0.1667, 0.8333, 0.3827], ["Ga", 0.0, 0.0, 0.3827], ["Ga", 0.1667, 0.3333, 0.3827], ["Ga", 0.3333, 0.6667, 0.3827], ["Ga", 0.3333, 0.1667, 0.3827], ["Ga", 0.5, 0.5, 0.3827], ["Ga", 0.6667, 0.8333, 0.3827], ["Ga", 0.5, 0.0, 0.3827], ["Ga", 0.6667, 0.3333, 0.3827], ["Ga", 0.8333, 0.6667, 0.3827], ["Ga", 0.8333, 0.1667, 0.3827], ["N", 0.1667, 0.6667, 0.3689], ["N", 0.3333, 1.0, 0.3689], ["N", 0.1667, 0.1667, 0.3689], ["N", 0.3333, 0.5, 0.3689], ["N", 0.5, 0.8333, 0.3689], ["N", 0.5, 0.3333, 0.3689], ["N", 0.6667, 0.6667, 0.3689], ["N", 0.8333, 1.0, 0.3689], ["N", 0.6667, 0.1667, 0.3689], ["N", 0.8333, 0.5, 0.3689], ["N", 0.0, 0.8333, 0.3689], ["N", 1.0, 0.3333, 0.3689], ["H", 0.3333, 1.0, 0.3468], ["H", 0.1667, 0.1667, 0.3468], ["H", 0.3333, 0.5, 0.3468], ["H", 0.5, 0.8333, 0.3468], ["H", 0.6667, 0.6667, 0.3468], ["H", 0.6667, 0.1667, 0.3468], ["H", 0.8333, 0.5, 0.3468], ["H", 0.0, 0.8333, 0.3468], ["H", 1.0, 0.3333, 0.3468], ["Ga", 0.9965, 0.5042, 0.0007], ["Ga", 0.1636, 0.833, 0.9995], ["Ga", 0.9946, 0.998, 0.0009], ["Ga", 0.1632, 0.3371, 0.0076], ["Ga", 0.3339, 0.6714, 0.9996], ["Ga", 0.331, 0.1698, 0.0001], ["Ga", 0.5005, 0.5059, 0.9982], ["Ga", 0.6659, 0.8385, 0.0003], ["Ga", 0.4989, 0.0029, 0.9991], ["Ga", 0.6643, 0.336, 0.9999], ["Ga", 0.8294, 0.6725, 0.996], ["Ga", 0.8325, 0.1733, 0.9992], ["N", 0.1661, 0.668, 0.014], ["N", 0.3289, 0.0019, 0.0134], ["N", 0.1632, 0.1683, 0.0133], ["N", 0.3318, 0.5033, 0.0138], ["N", 0.4986, 0.8361, 0.0141], ["N", 0.4968, 0.3366, 0.0133], ["N", 0.6665, 0.6717, 0.0134], ["N", 0.8326, 0.0051, 0.0141], ["N", 0.6659, 0.1708, 0.014], ["N", 0.8295, 0.5051, 0.0128], ["N", 0.9969, 0.8331, 0.0136], ["N", 0.9981, 0.3391, 0.0152], ["Ga", 0.167, 0.667, 0.0561], ["Ga", 0.3329, 0.9995, 0.0558], ["Ga", 0.1664, 0.165, 0.0571], ["Ga", 0.3357, 0.5027, 0.0568], ["Ga", 0.5004, 0.8341, 0.0561], ["Ga", 0.5, 0.3342, 0.0558], ["Ga", 0.6677, 0.6677, 0.0555], ["Ga", 0.8328, 0.0005, 0.0562], ["Ga", 0.6663, 0.1672, 0.056], ["Ga", 0.8324, 0.5014, 0.0555], ["Ga", 0.999, 0.8318, 0.0558], ["Ga", 0.9977, 0.3338, 0.0575], ["N", 0.0, 0.5, 0.0701], ["N", 0.1667, 0.8333, 0.0701], ["N", 0.0, 0.0, 0.0701], ["N", 0.1667, 0.3333, 0.0701], ["N", 0.3333, 0.6667, 0.0701], ["N", 0.3333, 0.1667, 0.0701], ["N", 0.5, 0.5, 0.0701], ["N", 0.6667, 0.8333, 0.0701], ["N", 0.5, 0.0, 0.0701], ["N", 0.6667, 0.3333, 0.0701], ["N", 0.8333, 0.6667, 0.0701], ["N", 0.8333, 0.1667, 0.0701], ["Ga", 0.0, 0.5, 0.1125], ["Ga", 0.1667, 0.8333, 0.1125], ["Ga", 0.0, 0.0, 0.1125], ["Ga", 0.1667, 0.3333, 0.1125], ["Ga", 0.3333, 0.6667, 0.1125], ["Ga", 0.3333, 0.1667, 0.1125], ["Ga", 0.5, 0.5, 0.1125], ["Ga", 0.6667, 0.8333, 0.1125], ["Ga", 0.5, 0.0, 0.1125], ["Ga", 0.6667, 0.3333, 0.1125], ["Ga", 0.8333, 0.6667, 0.1125], ["Ga", 0.8333, 0.1667, 0.1125], ["N", 0.1667, 0.6667, 0.1264], ["N", 0.3333, 1.0, 0.1264], ["N", 0.1667, 0.1667, 0.1264], ["N", 0.3333, 0.5, 0.1264], ["N", 0.5, 0.8333, 0.1264], ["N", 0.5, 0.3333, 0.1264], ["N", 0.6667, 0.6667, 0.1264], ["N", 0.8333, 1.0, 0.1264], ["N", 0.6667, 0.1667, 0.1264], ["N", 0.8333, 0.5, 0.1264], ["N", 0.0, 0.8333, 0.1264], ["N", 1.0, 0.3333, 0.1264], ["Ga", 0.1667, 0.6667, 0.1688], ["Ga", 0.3333, 1.0, 0.1688], ["Ga", 0.1667, 0.1667, 0.1688], ["Ga", 0.3333, 0.5, 0.1688], ["Ga", 0.5, 0.8333, 0.1688], ["Ga", 0.5, 0.3333, 0.1688], ["Ga", 0.6667, 0.6667, 0.1688], ["Ga", 0.8333, 1.0, 0.1688], ["Ga", 0.6667, 0.1667, 0.1688], ["Ga", 0.8333, 0.5, 0.1688], ["Ga", 0.0, 0.8333, 0.1688], ["Ga", 1.0, 0.3333, 0.1688], ["N", 0.0, 0.5, 0.1826], ["N", 0.1667, 0.8333, 0.1826], ["N", 0.0, 0.0, 0.1826], ["N", 0.1667, 0.3333, 0.1826], ["N", 0.3333, 0.6667, 0.1826], ["N", 0.3333, 0.1667, 0.1826], ["N", 0.5, 0.5, 0.1826], ["N", 0.6667, 0.8333, 0.1826], ["N", 0.5, 0.0, 0.1826], ["N", 0.6667, 0.3333, 0.1826], ["N", 0.8333, 0.6667, 0.1826], ["N", 0.8333, 0.1667, 0.1826], ["Ga", 0.0, 0.5, 0.225], ["Ga", 0.1667, 0.8333, 0.225], ["Ga", 0.0, 0.0, 0.225], ["Ga", 0.1667, 0.3333, 0.225], ["Ga", 0.3333, 0.6667, 0.225], ["Ga", 0.3333, 0.1667, 0.225], ["Ga", 0.5, 0.5, 0.225], ["Ga", 0.6667, 0.8333, 0.225], ["Ga", 0.5, 0.0, 0.225], ["Ga", 0.6667, 0.3333, 0.225], ["Ga", 0.8333, 0.6667, 0.225], ["Ga", 0.8333, 0.1667, 0.225], ["N", 0.1667, 0.6667, 0.2389], ["N", 0.3333, 1.0, 0.2389], ["N", 0.1667, 0.1667, 0.2389], ["N", 0.3333, 0.5, 0.2389], ["N", 0.5, 0.8333, 0.2389], ["N", 0.5, 0.3333, 0.2389], ["N", 0.6667, 0.6667, 0.2389], ["N", 0.8333, 1.0, 0.2389], ["N", 0.6667, 0.1667, 0.2389], ["N", 0.8333, 0.5, 0.2389], ["N", 0.0, 0.8333, 0.2389], ["N", 1.0, 0.3333, 0.2389], ["H", 0.3333, 1.0, 0.261], ["H", 0.1667, 0.1667, 0.261], ["H", 0.3333, 0.5, 0.261], ["H", 0.5, 0.8333, 0.261], ["H", 0.6667, 0.6667, 0.261], ["H", 0.6667, 0.1667, 0.261], ["H", 0.8333, 0.5, 0.261], ["H", 0.0, 0.8333, 0.261], ["H", 1.0, 0.3333, 0.261], ["O", 0.1806, 0.7712, 0.7428], ["O", 0.0639, 0.666, 0.856], ["O", 0.9854, 0.6413, 0.9132], ["Hf", 0.6968, 0.8538, 0.8798], ["O", 0.202, 0.8454, 0.645], ["O", 0.8467, 0.7887, 0.8042], ["O", 0.5635, 0.7245, 0.9101], ["O", 0.8434, 0.9036, 0.6878], ["N", 0.7878, 0.0537, 0.7966], ["Hf", 0.0386, 0.0219, 0.8794], ["N", 0.0447, 0.1675, 0.9171], ["O", 0.4891, 0.5304, 0.9604], ["Ga", 0.725, 0.8623, 0.7998], ["Hf", 0.4947, 0.8342, 0.6724], ["O", 0.3271, 0.9496, 0.8588], ["O", 0.3223, 0.6484, 0.6498], ["O", 0.5312, 0.0196, 0.7598], ["N", 0.8178, 0.6772, 0.9543], ["Ga", 0.4342, 0.2602, 0.7741], ["Hf", 0.7835, 0.4894, 0.9298], ["O", 0.7321, 0.9525, 0.7383], ["Ga", 0.2267, 0.6209, 0.7378], ["N", 0.1422, 0.9629, 0.9119], ["O", 0.3653, 0.8906, 0.8084], ["O", 0.6319, 0.1911, 0.8504], ["O", 0.9099, 0.5857, 0.8016], ["O", 0.338, 0.1714, 0.8116], ["Ga", 0.306, 0.9654, 0.8986], ["Hf", 0.2871, 0.4509, 0.6744], ["Hf", 0.3857, 0.9465, 0.7307], ["O", 0.8618, 0.1704, 0.6968], ["O", 0.5764, 0.2377, 0.7972], ["O", 0.7138, 0.699, 0.857], ["O", 0.0201, 0.5471, 0.6457], ["Ga", 0.7114, 0.7241, 0.6758], ["Ga", 0.9979, 0.8072, 0.9368], ["N", 0.117, 0.4708, 0.9109], ["Ga", 0.9048, 0.9749, 0.7273], ["O", 0.0762, 0.1074, 0.7069], ["O", 0.8076, 0.6715, 0.6455], ["Ga", 0.2594, 0.2561, 0.8318], ["O", 0.8678, 0.0325, 0.8569], ["O", 0.5653, 0.2535, 0.6942], ["Hf", 0.9572, 0.3331, 0.7253], ["O", 0.6734, 0.8685, 0.9599], ["Ga", 0.0373, 0.522, 0.7938], ["Hf", 0.6952, 0.1735, 0.675], ["O", 0.4812, 0.1343, 0.9055], ["Ga", 0.4708, 0.3138, 0.6699], ["O", 0.2563, 0.0096, 0.7007], ["Ga", 0.2036, 0.4606, 0.8313], ["O", 0.6291, 0.7934, 0.647], ["O", 0.3737, 0.1224, 0.7456], ["Hf", 0.8896, 0.698, 0.8403], ["Ga", 0.9761, 0.4929, 0.88], ["O", 0.8538, 0.8843, 0.9043], ["Ga", 0.6287, 0.6312, 0.9355], ["O", 0.9977, 0.9866, 0.9602], ["Ga", 0.4049, 0.7478, 0.7943], ["Hf", 0.8463, 0.5332, 0.6668], ["N", 0.823, 0.3427, 0.9053], ["Ga", 0.2327, 0.7728, 0.8393], ["O", 0.7027, 0.3398, 0.6459], ["O", 0.9272, 0.8303, 0.743], ["O", 0.3276, 0.1741, 0.9586], ["Ga", 0.7175, 0.0872, 0.7623], ["O", 0.6586, 0.5177, 0.8129], ["O", 0.3156, 0.7788, 0.6951], ["Hf", 0.1646, 0.6515, 0.9346], ["Ga", 0.0133, 0.7397, 0.7278], ["O", 0.1339, 0.7951, 0.9601], ["Ga", 0.1682, 0.6904, 0.6685], ["O", 0.8644, 0.5668, 0.7429], ["O", 0.2799, 0.2825, 0.7566], ["O", 0.0167, 0.6848, 0.69], ["O", 0.0311, 0.8893, 0.85], ["O", 0.9906, 0.4995, 0.9603], ["Ga", 0.6667, 0.1692, 0.8927], ["N", 0.2208, 0.6216, 0.8141], ["O", 0.3351, 0.6914, 0.9594], ["Hf", 0.7696, 0.6302, 0.774], ["O", 0.6493, 0.5124, 0.9094], ["Ga", 0.5744, 0.7716, 0.7376], ["N", 0.4043, 0.7436, 0.7523], ["O", 0.6468, 0.3334, 0.9589], ["N", 0.1221, 0.2806, 0.8098], ["O", 0.3577, 0.1603, 0.646], ["O", 0.0457, 0.3762, 0.8576], ["Hf", 0.8464, 0.03, 0.9367], ["Ga", 0.2077, 0.9987, 0.6631], ["Hf", 0.9738, 0.1117, 0.6699], ["O", 0.1662, 0.4855, 0.7041], ["O", 0.3479, 0.3267, 0.6963], ["N", 0.5512, 0.7607, 0.8195], ["O", 0.5917, 0.4259, 0.7576], ["Ga", 0.1323, 0.3254, 0.8917], ["O", 0.5601, 0.0008, 0.7003], ["Ga", 0.56, 0.6006, 0.8309], ["O", 0.5509, 0.7114, 0.6985], ["Hf", 0.7349, 0.3785, 0.8233], ["Hf", 0.9198, 0.1849, 0.8268], ["N", 0.1385, 0.3041, 0.6513], ["Hf", 0.4526, 0.0805, 0.8251], ["Hf", 0.6921, 0.3925, 0.7258], ["O", 0.7061, 0.548, 0.6944], ["O", 0.3755, 0.4584, 0.8346], ["O", 0.7694, 0.2689, 0.7452], ["Ga", 0.2589, 0.1683, 0.722], ["O", 0.5404, 0.0069, 0.6466], ["N", 0.1914, 0.219, 0.8686], ["Ga", 0.491, 0.1655, 0.9457], ["O", 0.0541, 0.0055, 0.6461], ["O", 0.323, 0.8117, 0.9105], ["Ga", 0.1618, 0.1116, 0.9372], ["O", 0.9779, 0.1861, 0.7473], ["Hf", 0.5058, 0.861, 0.9351], ["Ga", 0.1342, 0.3061, 0.7695], ["O", 0.6512, 0.7135, 0.7658], ["N", 0.8695, 0.1911, 0.96], ["O", 0.8251, 0.1412, 0.6455], ["N", 0.6726, 0.0052, 0.9049], ["N", 0.0929, 0.4642, 0.7599], ["O", 0.8907, 0.346, 0.8108], ["N", 0.496, 0.0103, 0.9589], ["Ga", 0.9512, 0.3417, 0.935], ["O", 0.816, 0.4942, 0.8581], ["O", 0.8402, 0.3857, 0.6953], ["O", 0.4697, 0.4642, 0.6494]]}, "structure_after_r2scan": {"lattice_angstrom": [[9.567, 5.524, 0.0], [-9.567, 5.524, 0.0], [0.0, 0.0, 46.167]], "sites_fractional": [["Ga", 0.0063, 0.5027, 0.607], ["Ga", 0.1728, 0.8317, 0.6057], ["Ga", 0.0109, 0.9976, 0.6066], ["Ga", 0.1631, 0.3263, 0.611], ["Ga", 0.3354, 0.6617, 0.6082], ["Ga", 0.3399, 0.1685, 0.6067], ["Ga", 0.5, 0.496, 0.6095], ["Ga", 0.6663, 0.8285, 0.6082], ["Ga", 0.5055, 0.0008, 0.6075], ["Ga", 0.6746, 0.3327, 0.6065], ["Ga", 0.8319, 0.6691, 0.6061], ["Ga", 0.8341, 0.1625, 0.6065], ["N", 0.1736, 0.6662, 0.5931], ["N", 0.339, 0.0011, 0.5933], ["N", 0.1725, 0.1682, 0.5935], ["N", 0.3321, 0.4939, 0.5953], ["N", 0.5003, 0.8305, 0.5942], ["N", 0.5072, 0.3348, 0.5942], ["N", 0.6625, 0.662, 0.5934], ["N", 0.8382, 0.9942, 0.5946], ["N", 0.67, 0.1654, 0.5928], ["N", 0.8386, 0.5034, 0.5937], ["N", 0.0041, 0.8298, 0.5932], ["N", 0.0013, 0.3327, 0.5944], ["Ga", 0.168, 0.6665, 0.5512], ["Ga", 0.3347, 0.0007, 0.5513], ["Ga", 0.1677, 0.1679, 0.5515], ["Ga", 0.3328, 0.4987, 0.5525], ["Ga", 0.4996, 0.8327, 0.5519], ["Ga", 0.5011, 0.3342, 0.5517], ["Ga", 0.6652, 0.6657, 0.5515], ["Ga", 0.8337, 0.9986, 0.5518], ["Ga", 0.6668, 0.1664, 0.551], ["Ga", 0.8342, 0.5006, 0.5514], ["Ga", 0.0004, 0.8329, 0.551], ["Ga", 0.0009, 0.3335, 0.5519], ["N", 0.0, 0.5, 0.5376], ["N", 0.1667, 0.8333, 0.5376], ["N", 0.0, 0.0, 0.5376], ["N", 0.1667, 0.3333, 0.5376], ["N", 0.3333, 0.6667, 0.5376], ["N", 0.3333, 0.1667, 0.5376], ["N", 0.5, 0.5, 0.5376], ["N", 0.6667, 0.8333, 0.5376], ["N", 0.5, 0.0, 0.5376], ["N", 0.6667, 0.3333, 0.5376], ["N", 0.8333, 0.6667, 0.5376], ["N", 0.8333, 0.1667, 0.5376], ["Ga", 0.0, 0.5, 0.4952], ["Ga", 0.1667, 0.8333, 0.4952], ["Ga", 0.0, 0.0, 0.4952], ["Ga", 0.1667, 0.3333, 0.4952], ["Ga", 0.3333, 0.6667, 0.4952], ["Ga", 0.3333, 0.1667, 0.4952], ["Ga", 0.5, 0.5, 0.4952], ["Ga", 0.6667, 0.8333, 0.4952], ["Ga", 0.5, 0.0, 0.4952], ["Ga", 0.6667, 0.3333, 0.4952], ["Ga", 0.8333, 0.6667, 0.4952], ["Ga", 0.8333, 0.1667, 0.4952], ["N", 0.1667, 0.6667, 0.4814], ["N", 0.3333, 1.0, 0.4814], ["N", 0.1667, 0.1667, 0.4814], ["N", 0.3333, 0.5, 0.4814], ["N", 0.5, 0.8333, 0.4814], ["N", 0.5, 0.3333, 0.4814], ["N", 0.6667, 0.6667, 0.4814], ["N", 0.8333, 1.0, 0.4814], ["N", 0.6667, 0.1667, 0.4814], ["N", 0.8333, 0.5, 0.4814], ["N", 0.0, 0.8333, 0.4814], ["N", 1.0, 0.3333, 0.4814], ["Ga", 0.1667, 0.6667, 0.439], ["Ga", 0.3333, 1.0, 0.439], ["Ga", 0.1667, 0.1667, 0.439], ["Ga", 0.3333, 0.5, 0.439], ["Ga", 0.5, 0.8333, 0.439], ["Ga", 0.5, 0.3333, 0.439], ["Ga", 0.6667, 0.6667, 0.439], ["Ga", 0.8333, 1.0, 0.439], ["Ga", 0.6667, 0.1667, 0.439], ["Ga", 0.8333, 0.5, 0.439], ["Ga", 0.0, 0.8333, 0.439], ["Ga", 1.0, 0.3333, 0.439], ["N", 0.0, 0.5, 0.4251], ["N", 0.1667, 0.8333, 0.4251], ["N", 0.0, 0.0, 0.4251], ["N", 0.1667, 0.3333, 0.4251], ["N", 0.3333, 0.6667, 0.4251], ["N", 0.3333, 0.1667, 0.4251], ["N", 0.5, 0.5, 0.4251], ["N", 0.6667, 0.8333, 0.4251], ["N", 0.5, 0.0, 0.4251], ["N", 0.6667, 0.3333, 0.4251], ["N", 0.8333, 0.6667, 0.4251], ["N", 0.8333, 0.1667, 0.4251], ["Ga", 0.0, 0.5, 0.3827], ["Ga", 0.1667, 0.8333, 0.3827], ["Ga", 0.0, 0.0, 0.3827], ["Ga", 0.1667, 0.3333, 0.3827], ["Ga", 0.3333, 0.6667, 0.3827], ["Ga", 0.3333, 0.1667, 0.3827], ["Ga", 0.5, 0.5, 0.3827], ["Ga", 0.6667, 0.8333, 0.3827], ["Ga", 0.5, 0.0, 0.3827], ["Ga", 0.6667, 0.3333, 0.3827], ["Ga", 0.8333, 0.6667, 0.3827], ["Ga", 0.8333, 0.1667, 0.3827], ["N", 0.1667, 0.6667, 0.3689], ["N", 0.3333, 1.0, 0.3689], ["N", 0.1667, 0.1667, 0.3689], ["N", 0.3333, 0.5, 0.3689], ["N", 0.5, 0.8333, 0.3689], ["N", 0.5, 0.3333, 0.3689], ["N", 0.6667, 0.6667, 0.3689], ["N", 0.8333, 1.0, 0.3689], ["N", 0.6667, 0.1667, 0.3689], ["N", 0.8333, 0.5, 0.3689], ["N", 0.0, 0.8333, 0.3689], ["N", 1.0, 0.3333, 0.3689], ["H", 0.3333, 1.0, 0.3468], ["H", 0.1667, 0.1667, 0.3468], ["H", 0.3333, 0.5, 0.3468], ["H", 0.5, 0.8333, 0.3468], ["H", 0.6667, 0.6667, 0.3468], ["H", 0.6667, 0.1667, 0.3468], ["H", 0.8333, 0.5, 0.3468], ["H", 0.0, 0.8333, 0.3468], ["H", 1.0, 0.3333, 0.3468], ["Ga", 0.9955, 0.5025, 0.0008], ["Ga", 0.1617, 0.8309, 0.9996], ["Ga", 0.9933, 0.9958, 0.0011], ["Ga", 0.162, 0.3355, 0.0072], ["Ga", 0.3324, 0.6695, 0.9997], ["Ga", 0.3299, 0.1681, 0.0001], ["Ga", 0.4991, 0.5043, 0.9985], ["Ga", 0.6643, 0.8367, 0.0003], ["Ga", 0.4975, 0.0012, 0.9993], ["Ga", 0.6633, 0.334, 0.0], ["Ga", 0.8275, 0.6703, 0.996], ["Ga", 0.8313, 0.1712, 0.9994], ["N", 0.165, 0.6666, 0.0142], ["N", 0.3273, 0.0003, 0.0136], ["N", 0.1622, 0.1668, 0.0134], ["N", 0.3307, 0.5018, 0.014], ["N", 0.4973, 0.8344, 0.0142], ["N", 0.4959, 0.335, 0.0134], ["N", 0.6653, 0.6703, 0.0136], ["N", 0.8316, 0.0032, 0.0143], ["N", 0.6648, 0.1693, 0.0142], ["N", 0.8284, 0.5034, 0.0129], ["N", 0.9953, 0.8309, 0.0138], ["N", 0.9972, 0.3375, 0.0153], ["Ga", 0.1668, 0.6669, 0.0561], ["Ga", 0.3326, 0.9993, 0.0557], ["Ga", 0.1663, 0.165, 0.0569], ["Ga", 0.3353, 0.5024, 0.0566], ["Ga", 0.5001, 0.8339, 0.0561], ["Ga", 0.5, 0.334, 0.0557], ["Ga", 0.6677, 0.6676, 0.0555], ["Ga", 0.8326, 0.0002, 0.0561], ["Ga", 0.6662, 0.1669, 0.056], ["Ga", 0.8321, 0.5012, 0.0554], ["Ga", 0.9987, 0.8315, 0.0557], ["Ga", 0.9978, 0.3338, 0.0573], ["N", 0.0, 0.5, 0.0701], ["N", 0.1667, 0.8333, 0.0701], ["N", 0.0, 0.0, 0.0701], ["N", 0.1667, 0.3333, 0.0701], ["N", 0.3333, 0.6667, 0.0701], ["N", 0.3333, 0.1667, 0.0701], ["N", 0.5, 0.5, 0.0701], ["N", 0.6667, 0.8333, 0.0701], ["N", 0.5, 0.0, 0.0701], ["N", 0.6667, 0.3333, 0.0701], ["N", 0.8333, 0.6667, 0.0701], ["N", 0.8333, 0.1667, 0.0701], ["Ga", 0.0, 0.5, 0.1125], ["Ga", 0.1667, 0.8333, 0.1125], ["Ga", 0.0, 0.0, 0.1125], ["Ga", 0.1667, 0.3333, 0.1125], ["Ga", 0.3333, 0.6667, 0.1125], ["Ga", 0.3333, 0.1667, 0.1125], ["Ga", 0.5, 0.5, 0.1125], ["Ga", 0.6667, 0.8333, 0.1125], ["Ga", 0.5, 0.0, 0.1125], ["Ga", 0.6667, 0.3333, 0.1125], ["Ga", 0.8333, 0.6667, 0.1125], ["Ga", 0.8333, 0.1667, 0.1125], ["N", 0.1667, 0.6667, 0.1264], ["N", 0.3333, 1.0, 0.1264], ["N", 0.1667, 0.1667, 0.1264], ["N", 0.3333, 0.5, 0.1264], ["N", 0.5, 0.8333, 0.1264], ["N", 0.5, 0.3333, 0.1264], ["N", 0.6667, 0.6667, 0.1264], ["N", 0.8333, 1.0, 0.1264], ["N", 0.6667, 0.1667, 0.1264], ["N", 0.8333, 0.5, 0.1264], ["N", 0.0, 0.8333, 0.1264], ["N", 1.0, 0.3333, 0.1264], ["Ga", 0.1667, 0.6667, 0.1688], ["Ga", 0.3333, 1.0, 0.1688], ["Ga", 0.1667, 0.1667, 0.1688], ["Ga", 0.3333, 0.5, 0.1688], ["Ga", 0.5, 0.8333, 0.1688], ["Ga", 0.5, 0.3333, 0.1688], ["Ga", 0.6667, 0.6667, 0.1688], ["Ga", 0.8333, 1.0, 0.1688], ["Ga", 0.6667, 0.1667, 0.1688], ["Ga", 0.8333, 0.5, 0.1688], ["Ga", 0.0, 0.8333, 0.1688], ["Ga", 1.0, 0.3333, 0.1688], ["N", 0.0, 0.5, 0.1826], ["N", 0.1667, 0.8333, 0.1826], ["N", 0.0, 0.0, 0.1826], ["N", 0.1667, 0.3333, 0.1826], ["N", 0.3333, 0.6667, 0.1826], ["N", 0.3333, 0.1667, 0.1826], ["N", 0.5, 0.5, 0.1826], ["N", 0.6667, 0.8333, 0.1826], ["N", 0.5, 0.0, 0.1826], ["N", 0.6667, 0.3333, 0.1826], ["N", 0.8333, 0.6667, 0.1826], ["N", 0.8333, 0.1667, 0.1826], ["Ga", 0.0, 0.5, 0.225], ["Ga", 0.1667, 0.8333, 0.225], ["Ga", 0.0, 0.0, 0.225], ["Ga", 0.1667, 0.3333, 0.225], ["Ga", 0.3333, 0.6667, 0.225], ["Ga", 0.3333, 0.1667, 0.225], ["Ga", 0.5, 0.5, 0.225], ["Ga", 0.6667, 0.8333, 0.225], ["Ga", 0.5, 0.0, 0.225], ["Ga", 0.6667, 0.3333, 0.225], ["Ga", 0.8333, 0.6667, 0.225], ["Ga", 0.8333, 0.1667, 0.225], ["N", 0.1667, 0.6667, 0.2389], ["N", 0.3333, 1.0, 0.2389], ["N", 0.1667, 0.1667, 0.2389], ["N", 0.3333, 0.5, 0.2389], ["N", 0.5, 0.8333, 0.2389], ["N", 0.5, 0.3333, 0.2389], ["N", 0.6667, 0.6667, 0.2389], ["N", 0.8333, 1.0, 0.2389], ["N", 0.6667, 0.1667, 0.2389], ["N", 0.8333, 0.5, 0.2389], ["N", 0.0, 0.8333, 0.2389], ["N", 1.0, 0.3333, 0.2389], ["H", 0.3333, 1.0, 0.261], ["H", 0.1667, 0.1667, 0.261], ["H", 0.3333, 0.5, 0.261], ["H", 0.5, 0.8333, 0.261], ["H", 0.6667, 0.6667, 0.261], ["H", 0.6667, 0.1667, 0.261], ["H", 0.8333, 0.5, 0.261], ["H", 0.0, 0.8333, 0.261], ["H", 1.0, 0.3333, 0.261], ["O", 0.1798, 0.7686, 0.7434], ["O", 0.0627, 0.6645, 0.8571], ["O", 0.9815, 0.6362, 0.9138], ["Hf", 0.6941, 0.8511, 0.8794], ["O", 0.2012, 0.8462, 0.6455], ["O", 0.8435, 0.7865, 0.8053], ["O", 0.5638, 0.7229, 0.9107], ["O", 0.8437, 0.902, 0.6885], ["N", 0.7856, 0.0531, 0.7976], ["Hf", 0.0356, 0.0184, 0.8793], ["N", 0.0425, 0.1642, 0.9176], ["O", 0.4853, 0.5273, 0.9608], ["Ga", 0.7225, 0.8609, 0.8003], ["Hf", 0.4961, 0.8331, 0.673], ["O", 0.3253, 0.9478, 0.8591], ["O", 0.3248, 0.6488, 0.6501], ["O", 0.5316, 0.0192, 0.7597], ["N", 0.8128, 0.6726, 0.9544], ["Ga", 0.4322, 0.256, 0.7749], ["Hf", 0.779, 0.483, 0.9297], ["O", 0.732, 0.95, 0.7394], ["Ga", 0.2269, 0.6185, 0.7387], ["N", 0.1383, 0.9577, 0.9124], ["O", 0.3643, 0.8887, 0.8086], ["O", 0.6319, 0.1875, 0.8507], ["O", 0.9071, 0.5836, 0.8023], ["O", 0.3386, 0.1712, 0.8126], ["Ga", 0.302, 0.9623, 0.8987], ["Hf", 0.2888, 0.4519, 0.6748], ["Hf", 0.3845, 0.9444, 0.7312], ["O", 0.8614, 0.1686, 0.6973], ["O", 0.5755, 0.2341, 0.7977], ["O", 0.7112, 0.6941, 0.8582], ["O", 0.0217, 0.5486, 0.6462], ["Ga", 0.7121, 0.7223, 0.6763], ["Ga", 0.9935, 0.8008, 0.9366], ["N", 0.1158, 0.4671, 0.9118], ["Ga", 0.9055, 0.976, 0.7279], ["O", 0.0777, 0.1088, 0.7069], ["O", 0.8077, 0.6687, 0.6459], ["Ga", 0.258, 0.2547, 0.8327], ["O", 0.8644, 0.0301, 0.8574], ["O", 0.5663, 0.254, 0.6947], ["Hf", 0.9591, 0.332, 0.7258], ["O", 0.6708, 0.8675, 0.9604], ["Ga", 0.0355, 0.5208, 0.7943], ["Hf", 0.6954, 0.1721, 0.6756], ["O", 0.4779, 0.1307, 0.9058], ["Ga", 0.4709, 0.3146, 0.6709], ["O", 0.255, 0.0086, 0.7012], ["Ga", 0.201, 0.4588, 0.8318], ["O", 0.6312, 0.793, 0.6473], ["O", 0.3695, 0.1173, 0.7465], ["Hf", 0.8866, 0.6937, 0.841], ["Ga", 0.9739, 0.4885, 0.8803], ["O", 0.8518, 0.883, 0.9044], ["Ga", 0.6237, 0.6247, 0.9353], ["O", 0.9945, 0.9827, 0.9607], ["Ga", 0.4035, 0.7458, 0.7953], ["Hf", 0.8473, 0.5317, 0.6677], ["N", 0.8208, 0.3383, 0.9059], ["Ga", 0.2295, 0.7709, 0.8393], ["O", 0.7065, 0.339, 0.6463], ["O", 0.9303, 0.8338, 0.744], ["O", 0.3248, 0.1706, 0.9589], ["Ga", 0.7177, 0.0866, 0.7628], ["O", 0.6568, 0.5159, 0.8139], ["O", 0.3167, 0.7786, 0.6953], ["Hf", 0.1624, 0.6481, 0.9345], ["Ga", 0.0136, 0.7408, 0.7287], ["O", 0.1288, 0.7896, 0.9607], ["Ga", 0.1682, 0.6925, 0.6692], ["O", 0.8629, 0.568, 0.7436], ["O", 0.2799, 0.2811, 0.7575], ["O", 0.0166, 0.6835, 0.691], ["O", 0.0289, 0.885, 0.8507], ["O", 0.9892, 0.4955, 0.9608], ["Ga", 0.6642, 0.166, 0.8928], ["N", 0.2185, 0.62, 0.8148], ["O", 0.3321, 0.6888, 0.9598], ["Hf", 0.7672, 0.6293, 0.7749], ["O", 0.6398, 0.5009, 0.9101], ["Ga", 0.5734, 0.7704, 0.7382], ["N", 0.404, 0.7424, 0.7532], ["O", 0.6454, 0.3294, 0.9593], ["N", 0.1201, 0.2785, 0.8106], ["O", 0.3561, 0.1613, 0.6468], ["O", 0.0455, 0.3741, 0.8586], ["Hf", 0.8445, 0.0261, 0.9369], ["Ga", 0.2061, 0.9991, 0.6638], ["Hf", 0.9727, 0.1099, 0.6704], ["O", 0.1684, 0.4839, 0.7049], ["O", 0.349, 0.3282, 0.6973], ["N", 0.5506, 0.7602, 0.821], ["O", 0.5908, 0.4218, 0.7586], ["Ga", 0.1325, 0.3228, 0.8923], ["O", 0.5611, 0.9993, 0.7006], ["Ga", 0.5572, 0.5979, 0.8318], ["O", 0.5509, 0.7101, 0.699], ["Hf", 0.7325, 0.3758, 0.8237], ["Hf", 0.9167, 0.1839, 0.8277], ["N", 0.1395, 0.304, 0.6519], ["Hf", 0.4515, 0.0773, 0.8255], ["Hf", 0.6936, 0.3918, 0.7269], ["O", 0.7069, 0.5481, 0.6949], ["O", 0.3721, 0.4576, 0.8362], ["O", 0.7721, 0.27, 0.7461], ["Ga", 0.2587, 0.1679, 0.7227], ["O", 0.5408, 0.0054, 0.6469], ["N", 0.1914, 0.2151, 0.8696], ["Ga", 0.4878, 0.1619, 0.9457], ["O", 0.0521, 0.004, 0.6463], ["O", 0.3207, 0.8095, 0.9108], ["Ga", 0.1581, 0.1063, 0.9374], ["O", 0.9777, 0.1834, 0.7479], ["Hf", 0.5027, 0.859, 0.9352], ["Ga", 0.1333, 0.3033, 0.7704], ["O", 0.6472, 0.7098, 0.7667], ["N", 0.869, 0.1873, 0.9604], ["O", 0.8251, 0.1397, 0.6458], ["N", 0.668, 0.0009, 0.9052], ["N", 0.0922, 0.4616, 0.7608], ["O", 0.8907, 0.3458, 0.8118], ["N", 0.4931, 0.0072, 0.9594], ["Ga", 0.9502, 0.3378, 0.9354], ["O", 0.8137, 0.4899, 0.8588], ["O", 0.8408, 0.385, 0.6962], ["O", 0.4716, 0.4647, 0.6498]]}, "definitions": "The barrier for holes is the channel's valence edge less the insulator's, and that for electrons is the insulator's conduction edge less the channel's. By our own rule, the glass's valence edge passes over one filled level for every 20 anions, which in oxides usually puts it 0.2 to 0.7 eV under the highest, and with nitrogen can put it further. Its conduction edge passes over up to as many empty levels that are spread over fewer than ten atoms.", "run_times": ["r²SCAN and HSE06 on the channel's crystal (4 atoms): 11 s on 16 vCPUs (Intel Xeon).", "melt, quench and vibrations of the glass with PET-MAD, 6 runs (115 atoms): 1,397 to 2,280 s each on 4 vCPUs (AMD EPYC, Intel Xeon).", "r²SCAN relaxation of the glass in the DFT code, 6 runs (115 atoms): 350 to 626 s each on 16 vCPUs (Intel Xeon).", "levels of the glass in the DFT code, once with HSE06 and twice with dielectric-dependent PBE0, 6 runs (115 atoms): 727 to 950 s each on 16 vCPUs (Intel Xeon).", "melt and quench of the insulator on the channel with PET-MAD, 10 runs (296 atoms): 914 to 2,823 s each on 16 vCPUs (AMD EPYC, Intel Xeon).", "r²SCAN relaxation of the stack in the DFT code, 10 runs (386 atoms): 538 to 1,418 s each on 16 vCPUs (Intel Xeon)."]}